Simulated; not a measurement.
{"formula": "MnCu7", "space_group": "Fm-3m", "property": "optical response and colour of a metal", "method": {"name": "r²SCAN", "program": "dft", "known_error": "In our tests on 21 metals, its reflectance near 633 nm missed the measured one by 4 percentage points in the median, but by 19 to 28 in copper, TiN and AuAl₂, and in an earlier test by 38 in VN."}, "notes": ["The spectrum is that of independent particles, without local fields or spin–orbit coupling. The free electrons' damping isn't calculated, but taken as 0.1 eV. The transitions between bands are smeared by 0.1 eV, and their lifetimes, which would smooth peaks and dips, are left out.", "A reflectance is a flat surface's at normal incidence, and the colour is that of its mirror reflection in daylight. They and ε are means over polarisations. The film is free-standing and has that mean ε, and the sunlight is AM1.5G. The sphere is far smaller than the wavelength, and a value for a range is a mean over photon energy.", "r²SCAN puts the filled d bands of Cu too high, so any transitions from them begin too low, in a true metal by some tenths of an eV. These are the figures of the magnetic order that is given, and can change much with that order. The plasma energy and colour can be far off if the moments are false.", "The lowest plasmon is taken as the first energy at which ε₁ rises through zero with an ε₂ under 2, or under 5 if that zero is sharp. The strongest peak of energy loss can lie far higher. Over 8 eV ε₁ often grazes zero, so the plasmon can be many eV wide, and another zero could have counted. Its energy hasn't been tested against measurement.", "The remaining notes are on the crystal's structure and ground state.", "r²SCAN can give a metal moments that are too large, or that the real one lacks, and can choose the wrong order."], "caution": "The crystal's structure or ground state is in some doubt; see the notes after the results.", "structure": {"cell": {"a": 7.248}, "sites": [["Mn", "4a", 0, 0, 0], ["Cu", "4b", 0.5, 0.5, 0.5], ["Cu", "24d", 0, 0.25, 0.25]], "relaxed_in": "r²SCAN", "starting_structure": "an ordered model of a disordered alloy, made by putting other elements into a structure from the Materials Project or the Crystallography Open Database and relaxing it with the learned potential PET-OMat"}, "values": {"unscreened_plasma_energy_of_free_electrons_eV": 5.52, "lowest_plasmon_eV": 10.72, "interband_onset_eV": null, "reflectance_percent": {"450 nm": 60, "550 nm": 66, "633 nm": 65, "650 nm": 66}, "permittivity_at_633_nm": {"ε1": -9.4, "ε2": 15}, "interband_ε2": {"0.5 eV": 147, "0.75 eV": 70, "1 eV": 41, "1.25 eV": 24, "1.5 eV": 16, "2 eV": 15, "3 eV": 9.1, "5 eV": 7.5}, "plasmonic_quality_−ε1/ε2_at_633_nm": 0.63, "colour_CIELAB": {"L*": 84, "a*": -2, "b*": 4, "C*": 4}, "sunlight_absorbed_by_an_opaque_piece_percent": 26, "daylight_through_a_10_nm_film_percent": 27, "width_of_hyperbolic_range_eV": null, "absorption_of_a_small_sphere_in_water_um2_per_um3": {"400 to 700 nm": 19, "700 to 1350 nm": 3.1}, "mean_interband_ε2_from_800_to_2500_nm": 49}, "ground_state": {"method": "r²SCAN", "program": "dft", "energy_above_hull_meV_per_atom": 37, "magnetic_order": "antiferromagnetic"}, "notes_on_the_results": {"notes": ["With the transitions between bands, the lowest plasmon lies at 10.72 eV, where the mean ε₁ rises through zero and ε₂, with the free electrons' part, is 1.7.", "Up to 8 eV, the mean ε₂ of the transitions between bands has a local peak of 7.5 at 5.0 eV. It is already over 1 at 0.3 eV, the lowest energy that is looked at, so no onset is given. A clear window, in which it stays under 1 just above the plasmon, is looked for only where the plasmon lies under 5 eV.", "At 633 nm, depending on the polarisation, the reflectance runs from 62 to 66%, a contrast of 4 points.", "Between 0.5 and 5 eV, a small sphere of it in water absorbs with its most prominent peak at 4.10 eV, where its cross-section for each volume is 77 μm² per μm³ and ε is −2.3 + 5.3i. The sphere's plasmon needs ε₁ near −3.5 and a small ε₂.", "The order of its spins splits polarisations that the structure makes alike, so its contrast between polarisations and any hyperbolic range may owe something to that order, and aren't given as values.", "The remaining notes are on the crystal's structure and ground state.", "In its magnetic order, a distortion strains the crystal by up to 0.5%, which is averaged out in the structure that is given."]}, "run_times": {"this_property": ["r²SCAN single point with independent-particle optics (16 atoms, 490 k-points, 72 empty bands, spin-polarised): 83 min on 16 vCPUs (AMD EPYC)."]}}